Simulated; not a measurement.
{"formula": "C6H7AgN2O2S", "space_group": "P2_1/c", "property": "relaxed structure and formation energy", "method": {"name": "r²SCAN+rVV10", "program": "dft", "known_error": "On molecular and organic crystals with hydrogen in our tests, none with a Hubbard U, it put 14 formation energies 0.1 eV per atom below their measured enthalpies, and made volumes 5% too small, on average. Its competing phases and elements may have used any of our builds. Put on one zero, their energies agreed within 0.13 meV per atom in nine of ten, but about one magnetic run in fifty ended in another state."}, "notes": ["The hull is built from a list of measured and predicted phases of these elements, in the same method. Most of those were relaxed by a learned potential and then loosely by DFT, which in a few left the potential's cell as it was.", "In our tests the cohesive energies of 22 transition metals missed by 0.4 eV per atom on average, and a compound carries its elements' errors in proportion.", "The formation energy leaves out zero-point energy, which matters with so much hydrogen.", "The cohesive energy is relative to free atoms, and not to free molecules.", "An organic compound can lie far above the hull and still keep, since its bonds change only over high barriers.", "The groups are judged by their atoms' distances, and leave out bonds to metals.", "A label such as C1 counts that element's sites, in the structure's order.", "The formation energy is relative to fcc Ag, graphite, O₂ molecules, N₂ molecules, H₂ molecules and orthorhombic S₈.", "Our list of phases has no other structure of this formula, so none was compared.", "r²SCAN+rVV10 puts Cu's and Ag's filled d levels too high, so such a compound's gap is typically 0.6 to 1.1 eV too narrow, and can close."], "structure": {"cell": {"a": 6.416, "b": 14.951, "c": 7.936, "beta": 97.19}, "sites": [["Ag", "4e", 0.1335, 0.0242, 0.1362], ["C", "4e", 0.2535, 0.6097, -0.0046], ["C", "4e", 0.3069, 0.14, 0.8602], ["C", "4e", 0.3242, 0.6175, 0.4191], ["C", "4e", 0.3336, 0.1857, 0.0148], ["C", "4e", 0.4826, 0.6757, 0.3765], ["C", "4e", 0.4685, 0.0854, 0.8247], ["O", "4e", 0.1105, 0.7464, 0.1488], ["O", "4e", 0.1268, 0.118, 0.427], ["N", "4e", 0.1408, 0.6, 0.316], ["N", "4e", 0.3532, 0.5731, 0.5695], ["H", "4e", 0.1662, 0.147, 0.7709], ["H", "4e", 0.216, 0.6467, 0.8768], ["H", "4e", 0.223, 0.5383, 0.9768], ["H", "4e", 0.2122, 0.2299, 0.0486], ["H", "4e", 0.4165, 0.6223, 0.0472], ["H", "4e", 0.46, 0.7139, 0.2602], ["H", "4e", 0.4557, 0.0479, 0.7068], ["S", "4e", 0.0826, 0.6503, 0.1366]], "relaxed_in": "r²SCAN+rVV10", "before_relaxation": {"source": "a measured one from the Crystallography Open Database", "space_group": "P2_1/c", "cell": {"a": 6.441, "b": 15.458, "c": 8.079, "beta": 97.14}, "sites": [["Ag", "4e", 0.1357, 0.0242, 0.1335], ["C", "4e", 0.2438, 0.6112, 0.0057], ["C", "4e", 0.3189, 0.1412, 0.8575], ["C", "4e", 0.3186, 0.617, 0.4237], ["C", "4e", 0.347, 0.1862, 0.0069], ["C", "4e", 0.4738, 0.6751, 0.3846], ["C", "4e", 0.4756, 0.0857, 0.8259], ["O", "4e", 0.1003, 0.7405, 0.1604], ["O", "4e", 0.1324, 0.1168, 0.4151], ["N", "4e", 0.1362, 0.5987, 0.3207], ["N", "4e", 0.3482, 0.5727, 0.569], ["H", "4e", 0.1989, 0.1483, 0.7819], ["H", "4e", 0.209, 0.6393, 0.8999], ["H", "4e", 0.2281, 0.5498, 0.9917], ["H", "4e", 0.244, 0.2241, 0.0336], ["H", "4e", 0.386, 0.6243, 0.0487], ["H", "4e", 0.4547, 0.706, 0.2851], ["H", "4e", 0.459, 0.0553, 0.7258], ["S", "4e", 0.0751, 0.6484, 0.1469]]}}, "values": {"formation_energy_eV_per_atom": -0.189, "energy_above_hull_meV_per_atom": 267, "cohesive_energy_eV_per_atom": 4.62, "band_gap_eV": 3.19, "gap_is_direct": false, "least_direct_gap_eV": 3.2, "density_g_per_cm3": 2.45, "volume_Å3_per_atom": 9.94, "magnetic_order": "none", "covalent_groups_of_non_metals_per_formula_unit": {"C6H7N2O2S": 1}, "dimensions_of_bonding": 0, "is_polar": false, "nearest_neighbours_Å": {"C–H": 1.08, "C–N": 1.34, "O–S": 1.45, "Ag–N": 2.14}, "neighbours": {"Ag": "2 N at 2.14 and 2.17 Å (167° apart), 1 Ag at 2.68 Å, 1 O at 2.71 Å and 4 C at 2.95 to 3.11 Å [1 more N at 3.15 Å]", "C1": "3 H at 1.09 Å and 1 S at 1.77 Å", "C2 and C5": "1 H at 1.08 Å and 2 C at 1.38 to 1.41 Å (C–C–C 117 to 120°)", "C3": "2 N at 1.36 and 1.37 Å and 1 C at 1.41 Å", "C4": "1 H at 1.08 Å, 2 C at 1.38 and 1.40 Å (C–C–C 120°) and 1 Ag at 2.95 Å", "C6": "1 H at 1.08 Å, 1 N at 1.34 Å and 1 C at 1.38 Å (N–C–C 124°)", "O1": "1 S at 1.45 Å", "O2": "1 S at 1.46 Å and 1 Ag at 2.71 Å (S–O–Ag 89°)", "N1": "1 C at 1.37 Å, 1 S at 1.61 Å (C–N–S 122°) and 1 Ag at 2.17 Å", "N2": "2 C at 1.34 and 1.36 Å (120° apart) and 1 Ag at 2.14 Å", "H1, H2, H3, H4, H5, H6 and H7": "1 C at 1.08 to 1.09 Å", "S": "2 O at 1.45 and 1.46 Å (117° apart), 1 N at 1.61 Å and 1 C at 1.77 Å"}, "shortest_distances_of_other_pairs_Å": {"Ag–S": 3.06}, "lowest_mixture_of_other_formulas": [{"formula": "NH4CH2O2N", "space_group": "Ibam", "share_of_atoms": 0.289, "formation_energy_eV_per_atom": -0.731, "structure_is_from": "the Materials Project"}, {"formula": "C", "share_of_atoms": 0.289}, {"formula": "(NH4)2SO4", "space_group": "Pna2_1", "share_of_atoms": 0.197, "formation_energy_eV_per_atom": -0.92, "structure_is_from": "the Materials Project"}, {"formula": "(NH4)2S", "space_group": "Fm-3m", "share_of_atoms": 0.145, "formation_energy_eV_per_atom": -0.377, "structure_is_from": "OQMD"}, {"formula": "Ag2S", "space_group": "P2_1/c", "share_of_atoms": 0.079, "formation_energy_eV_per_atom": -0.107, "structure_is_from": "the Materials Project"}], "energy_above_that_mixture_meV_per_atom": 267}, "measured": ["Measured at an unlisted temperature: a = 6.441 Å, b = 15.458 Å, c = 8.079 Å and β = 97.14° (Hu and Yeh, Acta Crystallographica E, 2013; COD 2238946). The relaxed volume is 5.4% smaller. In the measured cell, the relaxed fractional coordinates put every atom but H within 0.16 Å of its measured place, and every H within 0.27 Å. A measured place of H is often rough, above all where it was found with X-rays, which hardly see H and put it too near the atom that it is bonded to."], "notes_on_the_results": {"notes": ["DFT reaches this structure both by itself and after a learned potential has taken the relaxation's first steps. No distortion of lower symmetry was looked for, except any that an order of spins or orbitals brings, so the crystal may be unstable against one.", "Its volume ends 5% smaller than in the measured structure from which it began. The calculation leaves out thermal and zero-point expansion.", "Through its 1 O and 2 N, Ag shares an edge with 1 S. Through its 2 O and 1 N, S shares an edge with 1 Ag. That count leaves out C.", "The strongest bonds, judged by their lengths, form separate Ag₂C₁₂O₄N₄H₁₄S₂ groups, and the shortest contact between those is O–H at 2.44 Å. Between atoms other than H it is Ag–C at 2.95 Å.", "No moments survive from a start with parallel spins.", "The band gap is indirect, from a point near k = (0.44, 0, −0.45) to the zone-boundary point k = (0.5, 0, 0). The least direct gap lies at the zone-boundary point k = (0.5, 0, 0). Here k is in the reciprocal axes of the conventional cell."]}, "run_times": {"relaxation_and_ground_state": ["The learned potential PET-MAD, first guess at the structure, which DFT may not use (76 atoms): 26 s on 4 vCPUs (AMD EPYC).", "r²SCAN+rVV10 single point, 2 runs (76 atoms, 12 k-points, spin-polarised): 16 to 19 s each on 16 vCPUs (Intel Xeon).", "r²SCAN+rVV10 relaxation, 3 runs (76 atoms): from 36 s (12 k-points, 14 steps) to 65 s (60 k-points, 2 steps) on 16 vCPUs (Intel Xeon), summing to 2.4 min.", "r²SCAN+rVV10 single point with band energies, 3 runs (76 atoms, 18 k-points): from 34 s (bands at 36 k-points) to 50 s (bands at 47 k-points) on 16 vCPUs (Intel Xeon), summing to 2.2 min.", "Together these used 84 vCPU-minutes."]}}